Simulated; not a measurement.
{"formula": "ErSi2", "space_group": "P6/mmm", "property": "relaxed structure and ground state", "method": {"name": "rVV10", "program": "VASP 6.6.1", "in_general": "The crystal is relaxed with density functional theory in VASP, a plane-wave PAW code, using rVV10, a nonlocal van der Waals functional, with spin. DFT starts from a learned potential's guess (PET-MAD or PET-OMat) where that lies near the starting structure, and from the starting structure too where the guess goes far. A few collinear magnetic orders are tried wherever a moment survives, and the relaxation keeps the starting symmetry unless such an order lowers it. All this is at 0 K, for perfectly ordered crystals, without zero-point energy, spin–orbit coupling or a Hubbard U. VASP gives the energies, forces and stresses, and our own optimiser moves the atoms and the cell, with the stress corrected for the finite cutoff.", "caveats": ["Holding 4f in the core can leave false steps in formation energy against La and Lu, which keep it in the valence. We haven't measured them in rVV10. A frozen 4f shell overstates the lanthanides' contraction. In our r²SCAN tests against measured cells, insulators' volumes were typically 2% too large with Pr or Nd and 1 to 2% too small with Dy to Tm, against 0.5% too large with Y, La or Lu.", "The real crystal lacks some of its Si. This is the ideal structure, with none missing.", "Our PAW files hold the 4f electrons of Er in the core, as those of a trivalent ion, so its 4f moments and levels are left out unless a method treats that shell by name."]}, "notes": ["Er is calculated as trivalent, with its 4f electrons held in the core, so their moment and levels are left out.", "Holding 4f in the core can leave false steps in formation energy against La and Lu, which keep it in the valence. We haven't measured them in rVV10. A frozen 4f shell overstates the lanthanides' contraction. In our r²SCAN tests against measured cells, insulators' volumes were typically 2% too large with Pr or Nd and 1 to 2% too small with Dy to Tm, against 0.5% too large with Y, La or Lu."], "structure": {"cell": {"a": 4.115, "c": 3.89}, "sites": [["Er", "1a", 0, 0, 0], ["Si", "2d", "1/3", "2/3", 0.5]], "relaxed_in": "rVV10", "starting_structure": "a calculated one from the Materials Project", "before_relaxation": {"space_group": "P6/mmm", "cell": {"a": 4.07, "c": 3.862}, "sites": [["Er", "1a", 0, 0, 0], ["Si", "2d", "1/3", "2/3", 0.5]]}}, "values": {"volume_Å3_per_atom": 19.02, "density_g_per_cm3": 6.5, "formation_energy_eV_per_atom": -0.37, "band_gap_eV": 0.0, "magnetic_order_without_4f_moments": "none"}, "notes_on_the_results": {"notes": ["Relaxed ErSi₂: space group P6/mmm, 3 atoms in the primitive cell, 19.02 Å³ per atom, 6.50 g/cm³", "Neighbours: Er has 12 Si at 3.07 Å. Si has 3 Si at 2.38 Å and 6 Er at 3.07 Å. The shortest Er–Er distance is 3.89 Å.", "Formation energy: −0.370 eV per atom, from hcp Er (space group P6_3/mmc) and Si (space group Fd-3m).", "Magnetism: no moments. No lower state came from starting with parallel spins. Er's 4f moment is left out, since its 4f electrons are held in the core.", "Band gap (rVV10): none, so it is a metal. The density of states at the Fermi level, averaged over about 0.1 eV, is 0.66 per eV per atom."]}, "run_times": {"this_calculation": ["The learned potential PET-OMat, first guess at the structure, which DFT may not use (3 atoms): 8 s on 4 vCPUs (AMD EPYC).", "VASP, rVV10 single point, 3 runs (3 atoms, light settings): from 10 s (8×8×8 k-mesh) to 13 s (8×8×8 k-mesh, spin-polarised) on 16 vCPUs (AMD EPYC), summing to 36 s.", "The learned potential PET-OMat, finite-difference Hessian to precondition DFT's relaxation, 2 runs (3 atoms): 10 to 13 s each on 4 vCPUs (AMD EPYC).", "VASP, rVV10 relaxation, 2 runs (3 atoms): 66 s (392 k-points, 7 steps) and 84 s (2,366 k-points, 4 steps) on 16 vCPUs (AMD EPYC).", "VASP, rVV10 single point with band energies (3 atoms, 10×10×10 k-mesh, bands at 188 k-points): 28 s on 16 vCPUs (Intel Xeon).", "Together these used 59 vCPU-minutes."]}}